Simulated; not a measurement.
{"formula": "CaLaFe2O6", "space_group": "Pmn2_1", "property": "magnetic ground state among collinear orders", "method": {"name": "r²SCAN", "program": "dft", "known_error": "On insulators without a U in our tests, it told rightly whether a magnet has a net moment or is an antiferromagnet in 124 of 135, missed measured ordered moments by 0.4 μB on average, and gave an order to 9 of 22 that really have none. Its competing phases and elements may have used any of our builds. Put on one zero, their energies agreed within 0.13 meV per atom in nine of ten, but about one magnetic run in fifty ended in another state."}, "notes": ["The moments are spins alone, and a site's is that within a sphere whose radius is about 0.4 of its atom's shortest bond.", "A label such as O2 counts that element's sites, in the structure's order."], "caution": "Some of these results are doubtful; see the notes after them.", "values": {"magnetic_order": "antiferromagnetic", "kind_of_order_is_decided_in_this_method": true, "net_moment_μB_per_formula_unit": 0.0, "site_moments_μB": {"Fe": [3.52, -3.52, 3.32, -3.32], "O2": [0.1, -0.1], "O3": [0.12, -0.12, 0.01, -0.01], "O4": [0.13, -0.13, 0.0]}, "list_of_orders": [{"order": "spins opposed in none of the Fe–Fe pairs at 3.83 Å, 2/5 at 3.85 Å, 2/5 at 5.43 Å and all at 5.46 Å", "energy_meV_per_magnetic_atom": -28}, {"order": "spins opposed in all of the Fe–Fe pairs at 3.83 Å, 2/5 at 3.85 Å, 3/5 at 5.43 Å and none at 5.46 Å", "energy_meV_per_magnetic_atom": -26}, {"order": "spins opposed in none of the Fe–Fe pairs at 3.83 Å, 2/5 at 3.85 Å, 3/5 at 5.43 Å and none at 5.46 Å", "energy_meV_per_magnetic_atom": -26}, {"order": "the ground state's order (spins opposed in all of the Fe–Fe pairs at 3.83 Å, 2/5 at 3.85 Å, 3/5 at 5.43 Å and all at 5.46 Å)", "energy_meV_per_magnetic_atom": -25}, {"order": "parallel spins", "energy_meV_per_magnetic_atom": 0}, {"order": "spins opposed in all of the Fe–Fe pairs at 3.83 Å, all at 3.85 Å, none at 5.43 Å and none at 5.46 Å", "energy_meV_per_magnetic_atom": 71}]}, "structure": {"cell": {"a": 7.607, "b": 5.527, "c": 5.417}, "sites": [["Ca", "2a", 0, 0.2043, 0], ["La", "2a", 0, 0.7161, 0.4844], ["Fe", "4b", 0.2474, 0.2486, 0.4889], ["O", "2a", 0, 0.2618, 0.5691], ["O", "2a", 0, 0.7604, 0.9335], ["O", "4b", 0.2115, 0.4534, 0.2109], ["O", "4b", 0.2174, 0.9611, 0.2662]], "relaxed_in": "r²SCAN", "starting_structure": "a calculated one from the Materials Project"}, "ground_state": {"method": "r²SCAN", "program": "dft", "energy_above_hull_meV_per_atom": 5}, "notes_on_the_results": {"notes": ["By their coarse meshes of k-points, the list's energies can be several meV off.", "In r²SCAN+U the crystal comes out ferromagnetic instead.", "Spins are opposed in all of the Fe–Fe pairs at 3.76 Å and in none at 3.84 Å. The pairs that O bridges at over 140° are Fe–O–Fe at 3.76 Å (154°), all opposed; Fe–O–Fe at 3.84 Å (162°), all parallel; and Fe–O–Fe at 3.86 Å (159°) and 3.88 Å (156°), half opposed.", "This is the lowest state found from 16 collinear starts. The list's distances and energies, per Fe, are from rougher runs with fewer k-points, on the structure relaxed from parallel spins. With the two compared states relaxed and with the full k-points, this state lies 50 meV per Fe below parallel spins. The order that is lowest in the list ends 13.4 meV per Fe above this one. The list leaves out further states, from −22 up.", "In its magnetic order, a distortion strains the crystal by up to 0.2% and shifts atoms by up to 0.04 Å, which is averaged out in the structure that is given. Before that averaging, half of Fe has 6 O at 1.90 to 2.06 Å and half has 6 O at 1.89 to 2.07 Å.", "Without a U, the gap in r²SCAN of a compound with moments on an open d shell can be several times too narrow."]}}